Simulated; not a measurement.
{"material": "amorphous SiO₂/largely crystalline HfO₂ with an oxide layer of 75% B and 25% Pm", "family": "dipole layers between amorphous silica and largely crystalline hafnia", "design": {"dopant": "B", "codopant": "Pm", "share": 25}, "added_cations_1e14_per_cm2": {"B": 5.44, "Pm": 1.81}, "method": "Learned potentials made this structure. NEP89 quenched the two films, and PET-MAD relaxed them, and then, with every mass set to 25 u, melted the middle of the stack at 5000 K, held it at 3200 K for 4.5 ps, cooled it to 1400 K in 9 ps and then to 100 K, and relaxed it. r²SCAN in our DFT code at 500 eV (PAW, Γ point, dipole correction) then relaxed it for up to 12 steps, towards 0.12 eV/Å. Atoms tagged 0 stayed where the potentials put them, and those tagged 2 moved as one body. The undoped stacks' and crystalline oxides' values were calculated beforehand in our DFT code, with the same PAW files. A threshold shift is the vacuum step of a blank, which is the same stack with a layer of HfO₂, less this stack's. The learned potential is poor for open 4f shells, so it melted La in place of Pm, and only the DFT relaxation tells the two apart. There Pm is trivalent, with its 4f electrons held in the core, so their levels are left out of the gap.", "check_against_measurements": "This method missed its check: for six elements, differences between mean shifts were 0.32 V off, where 0.25 was allowed and predicting no change gives 0.44. That supports a large change's direction, and not its size. The other quantities are unchecked. No measured shift was compared for B. No measured shift was compared for Pm.", "limits": "There is no silicon channel, gate metal or fixed charge, and the layer was put at the interface by hand. The potentials have no explicit long-range electrostatics. PET-MAD's energies favour large dipoles more than r²SCAN's do, so it probably exaggerates differences between layers. The slab's free faces can set its gap. The melt's height is fixed by an assumed volume for each oxide, which the added thickness mostly repeats.", "note": "This is one small glass. Its step scatters from glass to glass by 0.6 to 1.2 V, depending on the layer, so only the mean of many is a prediction. A state's shares are as our DFT code divides it among the atoms, and another division would give other shares.", "caution": "Some of these results are doubtful; see the notes after them.", "zero_of_the_shifts": "The blank only adds HfO₂ to HfO₂, which should shift nothing, yet its vacuum step lies 0.26 ± 0.05 V from that of the stack with no layer, for an unknown cause. So the zero of these shifts is unsure by about that much, and those from the blank were mostly more negative than the measured ones.", "threshold_shift_of_all_cells_V": {"mean": -0.311, "standard_error": 0.077, "cells": 128, "mean_from_the_stack_with_no_layer": -0.047}, "r2SCAN": {"vacuum_step_hafnia_less_silica_eV": -1.429, "slab_gap_eV": 4.261, "highest_filled_state_shares": {"O": 0.94, "Si": 0.03, "Hf": 0.01, "B": 0.01, "Pm": 0.01}, "lowest_empty_state_shares": {"O": 0.39, "Si": 0.0, "Hf": 0.61, "B": 0.0, "Pm": 0.0}, "threshold_shift_V": -0.231, "largest_force_left_eV_per_angstrom": 0.092, "dopants": {"B": {"effective_coordination_number": 3.13, "oxygen_bond_angstrom": 1.389, "share_of_its_oxygens_on_Si": 0.12, "share_of_its_oxygens_on_Hf": 0.76}, "Pm": {"effective_coordination_number": 4.72, "oxygen_bond_angstrom": 2.348, "share_of_its_oxygens_on_Si": 0.3, "share_of_its_oxygens_on_Hf": 0.6}}, "Si_O_Si_bridges": 44, "oxygens_on_one_Si": 8, "O_O_bonds": 0}, "structure_from_the_learned_potentials": {"cell_angstrom": [10.5, 10.5, 29.0], "elements": "O O O O O O Si O O O O Si O Si O O O O O O Si Si O O O Si O O Si Si O O Si O O O Si Si O O O Si O Si O Si O O O O O Si Si Si O O Si Si O Si O Si O Si O O O Si O O O Si O Hf Hf O O Hf O Hf Hf O O Hf O O Hf O O O O O Hf Hf Hf O O O O O O Hf O Hf O O O Hf O Hf O Hf Hf Hf O O Hf O O O O O O Hf O O O O O O O O Hf O O O Hf Hf O O Hf Hf O O O O B B O B O B Pm O O Pm B B O O O O O O", "tags": "01110010100100101010101110010100001011001011010001100111001001001101110112221122112222222111111122212222122211122111112121111222112112212122211111111111111111111111", "positions_angstrom": [[5.513, 0.102, 5.752], [9.731, 0.586, 10.068], [0.011, 6.53, 12.361], [6.239, 7.0, 10.565], [1.048, 9.253, 6.515], [4.401, 6.578, 8.64], [4.337, 3.42, 9.851], [0.268, 1.223, 5.71], [2.351, 1.087, 13.393], [9.171, 1.807, 7.697], [7.974, 6.078, 5.582], [1.576, 2.52, 13.113], [6.774, 4.021, 6.561], [9.333, 6.546, 8.324], [8.851, 7.872, 16.417], [2.059, 8.61, 8.829], [9.222, 8.729, 11.195], [5.366, 3.629, 8.642], [9.323, 6.504, 9.944], [2.837, 3.448, 9.202], [5.176, 7.651, 9.56], [8.251, 4.642, 6.361], [4.392, 4.581, 10.978], [7.961, 6.723, 12.361], [7.01, 2.269, 12.018], [6.03, 10.327, 8.766], [4.247, 4.987, 6.598], [6.369, 0.203, 10.298], [10.263, 1.562, 8.849], [2.585, 8.772, 10.332], [8.074, 7.434, 7.769], [4.642, 2.486, 6.343], [9.298, 1.867, 6.077], [9.106, 3.44, 5.639], [8.36, 0.42, 12.386], [2.879, 0.58, 6.251], [5.823, 1.258, 11.44], [1.487, 6.209, 11.649], [4.71, 0.629, 8.225], [7.489, 8.835, 5.656], [1.594, 3.383, 14.546], [4.408, 0.924, 6.635], [1.729, 7.643, 11.053], [9.539, 10.294, 11.484], [7.22, 0.104, 7.712], [4.168, 4.886, 12.539], [5.75, 8.758, 8.528], [9.016, 5.047, 7.75], [2.831, 7.26, 6.695], [2.142, 3.042, 11.673], [2.404, 10.129, 11.177], [1.318, 0.357, 6.631], [1.547, 7.996, 7.421], [1.584, 3.582, 10.23], [2.726, 5.77, 12.631], [1.25, 5.141, 10.48], [7.268, 7.373, 6.336], [4.265, 6.544, 7.018], [5.806, 8.322, 12.964], [5.257, 3.793, 7.03], [1.049, 0.831, 8.168], [6.355, 7.053, 12.206], [5.643, 7.14, 6.376], [7.098, 10.354, 6.1], [4.7, 2.088, 10.644], [4.134, 8.427, 10.498], [0.276, 7.023, 7.704], [1.86, 10.118, 12.741], [10.103, 0.008, 15.574], [0.278, 2.907, 9.589], [8.124, 0.929, 5.438], [9.226, 7.134, 11.436], [8.931, 4.801, 19.855], [0.313, 1.87, 23.131], [0.314, 7.125, 23.129], [5.566, 3.023, 23.552], [0.092, 7.171, 18.512], [3.925, 2.215, 18.11], [9.067, 8.275, 23.554], [9.064, 9.71, 22.025], [0.648, 0.77, 19.448], [6.718, 5.536, 17.451], [2.058, 8.273, 23.555], [7.313, 7.126, 23.134], [7.313, 0.621, 21.544], [3.813, 0.621, 21.542], [2.064, 4.459, 22.032], [5.564, 8.274, 23.562], [9.064, 5.832, 23.503], [5.603, 4.713, 19.925], [7.851, 10.397, 17.66], [7.764, 7.628, 19.141], [3.342, 4.446, 15.651], [9.222, 8.662, 18.324], [7.037, 0.549, 19.384], [0.29, 10.08, 17.799], [7.317, 3.347, 21.738], [3.814, 5.872, 21.547], [0.317, 5.864, 21.55], [6.565, 7.318, 15.806], [0.315, 3.338, 21.74], [3.813, 7.123, 23.134], [5.561, 0.583, 23.499], [2.062, 9.708, 22.024], [2.061, 9.7, 19.889], [0.313, 8.588, 21.731], [2.066, 5.83, 23.504], [5.565, 4.463, 22.028], [6.281, 1.424, 15.539], [3.75, 9.146, 18.954], [3.727, 2.443, 16.093], [5.563, 9.711, 22.03], [9.067, 4.461, 22.031], [7.267, 5.791, 19.356], [4.351, 7.256, 18.991], [0.028, 4.123, 17.706], [9.945, 3.33, 14.71], [5.588, 9.779, 19.805], [2.062, 3.02, 23.56], [2.197, 8.822, 13.625], [3.814, 3.346, 21.743], [0.276, 10.266, 12.51], [2.031, 4.844, 19.918], [3.867, 5.47, 19.383], [9.759, 2.123, 18.819], [9.062, 0.58, 23.498], [3.814, 8.594, 21.745], [0.313, 0.614, 21.546], [3.873, 0.249, 17.669], [9.118, 10.019, 19.902], [7.312, 5.873, 21.55], [9.308, 2.475, 16.505], [0.24, 5.396, 19.249], [9.064, 3.022, 23.557], [5.562, 5.832, 23.502], [5.156, 0.676, 12.773], [7.314, 1.877, 23.127], [4.632, 1.35, 14.574], [7.313, 8.595, 21.743], [2.062, 0.578, 23.496], [3.812, 1.873, 23.128], [8.096, 0.641, 15.759], [1.917, 0.081, 16.138], [4.09, 10.129, 15.346], [9.688, 5.2, 14.772], [3.185, 8.664, 17.025], [0.62, 10.406, 16.453], [6.134, 6.104, 16.377], [7.519, 9.347, 15.123], [7.661, 8.186, 15.78], [8.32, 2.109, 14.071], [9.86, 2.919, 17.713], [4.249, 7.91, 14.573], [5.41, 5.87, 12.894], [4.99, 5.646, 15.768], [0.312, 7.087, 14.971], [3.198, 10.013, 16.519], [7.95, 1.656, 12.819], [5.783, 1.959, 18.883], [3.595, 4.308, 17.752], [2.232, 6.074, 15.474], [2.182, 1.922, 19.039], [4.107, 3.764, 13.722], [10.487, 2.556, 12.914]]}, "structure_after_r2SCAN": {"cell_angstrom": [10.5, 10.5, 29.0], "elements": "O O O O O O Si O O O O Si O Si O O O O O O Si Si O O O Si O O Si Si O O Si O O O Si Si O O O Si O Si O Si O O O O O Si Si Si O O Si Si O Si O Si O Si O O O Si O O O Si O Hf Hf O O Hf O Hf Hf O O Hf O O Hf O O O O O Hf Hf Hf O O O O O O Hf O Hf O O O Hf O Hf O Hf Hf Hf O O Hf O O O O O O Hf O O O O O O O O Hf O O O Hf Hf O O Hf Hf O O O O B B O B O B Pm O O Pm B B O O O O O O", "tags": "01110010100100101010101110010100001011001011010001100111001001001101110112221122112222222111111122212222122211122111112121111222112112212122211111111111111111111111", "positions_angstrom": [[5.513, 0.102, 5.752], [9.677, 0.604, 10.038], [-0.016, 6.576, 12.343], [6.182, 6.992, 10.582], [1.048, 9.253, 6.515], [4.401, 6.578, 8.64], [4.324, 3.403, 9.829], [0.268, 1.223, 5.71], [2.195, 1.126, 13.34], [9.171, 1.807, 7.697], [7.974, 6.078, 5.582], [1.381, 2.537, 13.037], [6.774, 4.021, 6.561], [9.333, 6.546, 8.324], [8.585, 7.943, 16.106], [2.059, 8.61, 8.829], [9.15, 8.758, 11.155], [5.366, 3.629, 8.642], [9.295, 6.51, 9.948], [2.837, 3.448, 9.202], [5.154, 7.668, 9.561], [8.251, 4.642, 6.361], [4.37, 4.549, 10.956], [7.909, 6.826, 12.384], [6.935, 2.347, 11.794], [6.03, 10.327, 8.766], [4.247, 4.987, 6.598], [6.353, 0.183, 10.294], [10.263, 1.562, 8.849], [2.566, 8.799, 10.33], [8.074, 7.434, 7.769], [4.642, 2.486, 6.343], [9.298, 1.867, 6.077], [9.106, 3.44, 5.639], [8.239, 0.484, 12.318], [2.879, 0.58, 6.251], [5.757, 1.269, 11.364], [1.481, 6.228, 11.646], [4.71, 0.629, 8.225], [7.489, 8.835, 5.656], [1.376, 3.455, 14.43], [4.408, 0.924, 6.635], [1.736, 7.655, 11.056], [9.424, 10.331, 11.443], [7.22, 0.104, 7.712], [4.178, 4.859, 12.513], [5.75, 8.758, 8.528], [9.016, 5.047, 7.75], [2.831, 7.26, 6.695], [2.041, 3.058, 11.651], [2.321, 10.139, 11.186], [1.318, 0.357, 6.631], [1.547, 7.996, 7.421], [1.562, 3.609, 10.194], [2.76, 5.8, 12.606], [1.241, 5.17, 10.467], [7.268, 7.373, 6.336], [4.265, 6.544, 7.018], [5.518, 8.204, 12.947], [5.257, 3.793, 7.03], [1.049, 0.831, 8.168], [6.265, 7.016, 12.227], [5.643, 7.14, 6.376], [7.098, 10.354, 6.1], [4.589, 2.027, 10.576], [4.12, 8.496, 10.464], [0.276, 7.023, 7.704], [1.711, 10.141, 12.72], [9.834, 0.194, 15.332], [0.264, 2.93, 9.55], [8.124, 0.929, 5.438], [9.167, 7.168, 11.42], [8.568, 4.845, 19.593], [-0.061, 1.918, 22.866], [-0.06, 7.173, 22.864], [5.192, 3.071, 23.287], [-0.228, 7.221, 18.213], [3.591, 2.275, 17.934], [8.694, 8.323, 23.288], [8.691, 9.758, 21.76], [0.289, 0.804, 19.198], [6.469, 5.561, 17.161], [1.685, 8.321, 23.29], [6.939, 7.174, 22.869], [6.939, 0.669, 21.279], [3.439, 0.669, 21.277], [1.69, 4.507, 21.767], [5.19, 8.322, 23.296], [8.69, 5.88, 23.237], [5.23, 4.781, 19.658], [7.524, 10.404, 17.409], [7.435, 7.653, 18.86], [3.053, 4.512, 15.5], [8.881, 8.7, 18.049], [6.705, 0.587, 19.125], [-0.042, 10.13, 17.537], [6.943, 3.395, 21.472], [3.44, 5.92, 21.282], [-0.057, 5.912, 21.284], [6.242, 7.459, 15.654], [-0.059, 3.386, 21.475], [3.439, 7.171, 22.868], [5.187, 0.631, 23.234], [1.689, 9.756, 21.759], [1.698, 9.736, 19.635], [-0.06, 8.636, 21.466], [1.692, 5.879, 23.238], [5.191, 4.512, 21.763], [6.023, 1.586, 15.466], [3.41, 9.208, 18.722], [3.423, 2.494, 15.95], [5.189, 9.759, 21.764], [8.694, 4.509, 21.766], [6.912, 5.82, 19.089], [4.014, 7.319, 18.709], [-0.29, 4.143, 17.512], [9.709, 3.392, 14.591], [5.24, 9.825, 19.554], [1.688, 3.068, 23.295], [1.966, 8.821, 13.602], [3.44, 3.394, 21.478], [0.142, 10.315, 12.478], [1.662, 4.92, 19.665], [3.498, 5.562, 19.153], [9.38, 2.166, 18.641], [8.689, 0.628, 23.232], [3.441, 8.642, 21.479], [-0.061, 0.662, 21.28], [3.555, 0.317, 17.477], [8.766, 10.031, 19.644], [6.939, 5.921, 21.284], [8.953, 2.534, 16.336], [-0.121, 5.469, 19.006], [8.69, 3.07, 23.292], [5.188, 5.88, 23.237], [5.145, 0.731, 12.734], [6.94, 1.925, 22.862], [4.421, 1.471, 14.437], [6.939, 8.643, 21.478], [1.688, 0.626, 23.231], [3.439, 1.921, 22.863], [7.801, 0.719, 15.535], [1.636, 0.171, 15.932], [3.85, 10.214, 15.166], [9.46, 5.25, 14.617], [2.889, 8.738, 16.776], [0.33, 10.509, 16.215], [5.841, 6.204, 16.158], [7.24, 9.44, 14.859], [7.37, 8.279, 15.516], [8.078, 2.24, 13.913], [9.502, 2.96, 17.537], [3.943, 7.974, 14.558], [5.512, 5.691, 12.869], [4.654, 5.801, 15.592], [0.045, 7.127, 14.818], [2.915, 10.106, 16.296], [7.824, 1.751, 12.655], [5.456, 2.008, 18.687], [3.269, 4.365, 17.555], [1.925, 6.134, 15.355], [1.81, 1.972, 18.812], [3.995, 3.719, 13.669], [10.299, 2.567, 12.807]]}, "notes_on_the_results": {"known_limit": "Where our DFT code holds a lanthanide's 4f shell in the core, it uses pslibrary's PAW files with an added f projector. That projector was set by agreement with VASP, so a repeat in VASP isn't wholly independent. "}, "run_times": ["melt and quench of 2 cells with the learned potential PET-MAD, 64 runs (164 atoms): 3,337 to 7,454 s each on 4 vCPUs (AMD EPYC).", "r²SCAN relaxation in our DFT code, 128 runs (164 atoms): 127 to 736 s each on 16 vCPUs (AMD EPYC, Intel Xeon).", "HSE06 single point in our DFT code, 4 runs (164 atoms): 388 to 731 s each on 16 vCPUs (AMD EPYC, Intel Xeon)."]}